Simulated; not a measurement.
{"formula": "DyY3V4O16", "space_group": "C222", "property": "relaxed structure and formation energy", "method": {"name": "r²SCAN", "program": "our DFT code", "known_error": "On compounds of trivalent lanthanides with 4f in the core in our tests, it missed measured volumes by 1.5% and five formation enthalpies by 0.1 eV per atom on average. Its competing phases and elements may have used any of our builds. Put on one zero, their energies agreed within 0.13 meV per atom in nine of ten, but about one magnetic run in fifty ended in another state."}, "notes": ["A learned potential took the relaxation's first steps, and DFT finished it. No distortion of lower symmetry was looked for, except any that an order of spins or orbitals brings, so the crystal may be unstable against one.", "The hull is built from a list of measured and predicted phases of these elements, in the same method. Most of those were relaxed by a learned potential and then loosely by DFT, which in a few left the potential's cell as it was.", "A label such as Y1 counts that element's sites, in the structure's order.", "Our list of phases has no other structure of this formula, so none was compared.", "Dy is calculated as trivalent, with its 4f electrons held in the core, so their moment and levels are left out. Its PAW file is pslibrary's, regenerated with an added f projector that was set by agreement with VASP.", "Holding 4f in the core leaves false steps in formation energy from one lanthanide to the next. In our tests against measurement, and relative to La₂O₃, the sesquioxides in plain r²SCAN are bound too weakly by 0.4 eV for each Pr, 0.25 for Nd and 0.1 for Sm, and too strongly by up to 0.1 for Tb to Er and 0.2 for Tm. Gd's and Lu's, with 4f in the valence, are 0.15 and 0.2 too weak on that scale. The steps are smaller in alloys. The energy above the hull mostly cancels these steps. A frozen 4f shell overstates the lanthanides' contraction. In our r²SCAN tests against measured cells, insulators' volumes were typically 2% too large with Pr or Nd and 1 to 2% too small with Dy to Tm, against 0.5% too large with Y, La or Lu.", "The gap in r²SCAN is usually too narrow, but the 4f levels that are left out, above all Pr's and Tb's, can really lie inside a wide gap, and make the real one narrower still."], "caution": "Some of these results are doubtful; see the notes after them.", "structure": {"cell": {"a": 6.28, "b": 10.08, "c": 10.079}, "sites": [["Dy", "2a", 0, 0, 0], ["Y", "2c", 0.5, 0, 0.5], ["Y", "4k", 0.25, 0.25, 0.2498], ["V", "2b", 0, 0.5, 0], ["V", "2d", 0, 0, 0.5], ["V", "4k", 0.25, 0.25, 0.7502], ["O", "8l", 0.0764, 0.1579, 0.8423], ["O", "8l", 0.0763, 0.342, 0.6582], ["O", "8l", 0.1737, 0.0921, 0.408], ["O", "8l", 0.1742, 0.4081, 0.0919]], "relaxed_in": "r²SCAN", "before_relaxation": {"source": "a guess, made by putting other elements into another crystal's structure, and relaxing or resizing it with learned potentials", "space_group": "C222", "cell": {"a": 6.293, "b": 10.104, "c": 10.105}, "sites": [["Dy", "2a", 0, 0, 0], ["Y", "2c", 0.5, 0, 0.5], ["Y", "4k", 0.25, 0.25, 0.25], ["V", "2b", 0, 0.5, 0], ["V", "2d", 0, 0, 0.5], ["V", "4k", 0.25, 0.25, 0.7498], ["O", "8l", 0.0741, 0.1576, 0.8422], ["O", "8l", 0.0741, 0.3424, 0.6575], ["O", "8l", 0.1758, 0.0924, 0.4076], ["O", "8l", 0.1761, 0.4077, 0.0922]]}}, "values": {"formation_energy_eV_per_atom": -3.299, "energy_above_hull_meV_per_atom": 0, "band_gap_eV": 3.34, "density_g_per_cm3": 4.63, "volume_Å3_per_atom": 13.29, "magnetic_order_without_4f_moments": "none", "dimensions_of_bonding": 3, "is_polar": false, "nearest_neighbours_Å": {"V–O": 1.71, "Dy–O": 2.3, "Y–O": 2.3}, "neighbours": {"Dy": "8 O (4 at 2.30 and 4 at 2.43 Å) [distorted DyO₈ triangular dodecahedron]", "Y1 and Y2": "8 O at 2.30 to 2.43 Å [distorted YO₈ triangular dodecahedron]", "V1, V2 and V3": "4 O at 1.71 Å [VO₄ tetrahedron, angles 100 to 114°]", "O1 and O4": "1 V at 1.71 Å, 1 Dy at 2.30 to 2.43 Å and 1 Y at 2.30 to 2.43 Å", "O2 and O3": "1 V at 1.71 Å and 2 Y at 2.30 to 2.43 Å"}, "shortest_distances_of_other_pairs_Å": {"Dy–V": 3.14, "Y–V": 3.14, "V–V": 3.89, "Dy–Y": 3.89, "Y–Y": 3.9}, "lowest_mixture_of_other_formulas": [{"formula": "YVO4", "space_group": "I4_1/amd", "share_of_atoms": 0.667, "formation_energy_eV_per_atom": -3.294, "structure_is_from": "the Materials Project"}, {"formula": "Dy3YV4O16", "space_group": "C222", "share_of_atoms": 0.333, "formation_energy_eV_per_atom": -3.311, "structure_is_by_analogy": true}], "energy_above_that_mixture_meV_per_atom": 0}, "notes_on_the_results": {"notes": ["Through its 8 O, Dy shares edges with 4 Y and 2 V, and corners with 4 V. Through its 8 O, Y1 shares edges with 4 Y and 2 V, and corners with 4 V. Through its 8 O, Y2 shares edges with 2 Dy, 2 Y and 2 V, and corners with 4 V. Through its 4 O, V1 shares edges with 2 Dy, and corners with 4 Y. Through its 4 O, V2 shares edges with 2 Y, and corners with 4 Y. Through its 4 O, V3 shares edges with 2 Y, and corners with 2 Dy and 2 Y.", "The formation energy is relative to hcp Dy (taken without spin, though weak 5d moments would lower that metal by about 20 meV per atom in r²SCAN with 4f frozen), hcp Y (ferromagnetic in r²SCAN, unlike the real metal; the moments lower that metal by about 40 meV per Y atom), bcc V and O₂ molecules.", "The relaxed crystal is itself among the listed phases, one built by analogy with a form of GdY₃V₄O₁₆.", "No moments survive from a start with parallel spins.", "Whether the band gap is direct is left open, since the calculated cell is nearly 2 copies of a smaller one, whose bands it folds together."]}, "run_times": {"relaxation_and_ground_state": ["The learned potential PET-OMat, first guess at the structure, which DFT may not use (24 atoms): 7 s on 4 vCPUs (Intel Xeon).", "Our DFT code, r²SCAN single point, 2 runs (24 atoms): 49 s (32 k-points, spin-polarised) and 50 s (120 k-points) on 4 vCPUs (Intel Xeon).", "Our DFT code, r²SCAN relaxation (24 atoms, 32 k-points, 6 steps): 20 s on 16 vCPUs (Intel Xeon).", "Our DFT code, r²SCAN single point with band energies (24 atoms, 32 k-points, bands at 56 k-points): 14 s on 16 vCPUs (Intel Xeon).", "Our DFT code, r²SCAN single point with band energies (24 atoms, 32 k-points, bands at 4 k-points): 20 s on 4 vCPUs (Intel Xeon).", "Together these used 17 vCPU-minutes."]}}